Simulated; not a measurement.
{"formula": "ZrTi2O6", "space_group": "Cm", "property": "spontaneous polarisation and its reversal", "method": {"name": "r²SCAN, by the Berry phase along a path from a relaxed non-polar structure, at 0 K", "program": "The DFT code, with our own scripts for that structure, the path, the branch and the barrier", "known_error": "In our tests on 22 ferroelectric phases, the polarisation at 0 K was typically 28% from the one measured at finite temperature and usually too high, by half or more in all five with barriers under 5 meV per atom. At worst it was 6.6 times the measured one in SrBi₂Ta₂O₉ and 3.5 times in Sn₂P₂S₆, or 1.9 and 2.3 times other published values, which we took up only after seeing those misses. No measurement tests the barrier or the field."}, "notes": ["The polarisation is the change from the reference, a non-polar structure halfway to the reversed crystal, on the one branch that the Berry phase follows over 5 points of a path from there to the crystal, which are interpolated and not relaxed. It is the charge that this route carries, and one that moves other atoms, or turns whole molecules, can give another size or the opposite sign.", "The components add as vectors along the cell's oblique axes, and so aren't projections.", "The reference was relaxed with its symmetry held, and is given with its own axes, origin and order of sites.", "The shifts of the crystal's sites run from the reference to the crystal, and are measured from the mean of the O atoms.", "The reference is the top of the path. Another route could be easier.", "The ideal field comes from the path's steepest slope of the energy against the polarisation, with the whole crystal turning over at once. Real crystals switch at far lower fields, by moving the walls between domains, if they don't break down first.", "Of three far references that were found, DFT was given only the two that a learned potential, PET-OMat, chose after relaxing each itself. No value here is the potential's.", "The remaining notes are on the crystal's structure and ground state.", "In a wide-gap oxide of Ti, V, Nb, Ta, Mo or W, the gap in r²SCAN is typically 0 to 15% below the measured edge of absorption, by our tests."], "caution": "Some of these results are doubtful; see the notes after them.", "structure": {"cell": {"a": 9.819, "b": 3.653, "c": 6.625, "beta": 118.86}, "sites": [["Zr", "2a", 0, 0, 0], ["Ti", "2a", 0.1547, 0, 0.6007], ["Ti", "2a", 0.7991, 0, 0.3573], ["O", "2a", 0.2382, 0, 0.3471], ["O", "2a", 0.3344, 0, 0.8723], ["O", "2a", 0.6215, 0, 0.0568], ["O", "2a", 0.6812, 0, 0.5496], ["O", "2a", 0.9464, 0, 0.2632], ["O", "2a", 0.9913, 0, 0.6725]], "relaxed_in": "r²SCAN", "starting_structure": "a calculated one from the Alexandria database"}, "values": {"spontaneous_polarisation_μC_per_cm2": 36.5, "switching_barrier_upper_bound_meV_per_atom": 6.4, "polar_well_depth_upper_bound_meV_per_atom": 6.4, "ideal_switching_field_upper_bound_MV_per_cm": 3.8, "its_components_along_the_axes_μC_per_cm2": {"a": 35.6, "c": 36.1}, "quanta_between_branches_μC_per_cm2": {"a": 151, "c": 102}, "shifts_along_the_polarisation_Å": {"Zr": 0.29, "Ti1": 0.1, "Ti2": 0.11, "O1": -0.05, "O2": 0.04, "O3": 0.07, "O4": -0.12, "O5": 0.02, "O6": 0.03}, "reference_band_gap_eV": 3.38, "reference_energy_above_the_crystal_meV_per_atom": 6.4, "reference_structure": {"space_group": "C2/m", "cell": {"a": 9.832, "b": 3.648, "c": 6.643, "beta": 119.32}, "sites": [["Zr", "2a", 0, 0, 0], ["Ti", "4i", 0.1784, 0, 0.6223], ["O", "4i", 0.0229, 0, 0.7033], ["O", "4i", 0.2746, 0, 0.3953], ["O", "4i", 0.358, 0, 0.91]]}}, "ground_state": {"method": "r²SCAN", "program": "dft", "energy_above_hull_meV_per_atom": 45, "magnetic_order": "none"}, "notes_on_the_results": {"notes": ["The path has a gap at every point that was calculated.", "The search went on to far references, which take a large shear, or a shift of over 1.2 Å for some atom or 0.56 Å as a root mean square. Their paths' values are printed only for comparison, since a real crystal may well not switch by so long a route.", "A far one, in space group P2/m, lies 442 meV per atom above the crystal. Its unrelaxed path's barrier is 472 meV per atom, and it carries 102 μC/cm².", "A far one, in space group P-1, lies 71.7 meV per atom above the crystal. Its unrelaxed path's barrier is 999 meV per atom, and it carries 151 μC/cm².", "The remaining notes are on the crystal's structure and ground state.", "Another structure of this formula, one from the Materials Project in space group P1, lies 12 meV per atom below the crystal."]}, "run_times": {"this_property": ["r²SCAN relaxation (9 atoms, 108 k-points, 7 steps): 10 s on 4 vCPUs (AMD EPYC).", "r²SCAN relaxation, 5 runs (9 atoms): from 8 s (336 k-points, 2 steps) to 10 s (180 k-points, 4 steps) on 16 vCPUs (AMD EPYC), summing to 43 s.", "r²SCAN single point (9 atoms, 400 k-points): 12 s on 4 vCPUs (AMD EPYC).", "r²SCAN single point (9 atoms, 432 k-points): 10 s on 16 vCPUs (AMD EPYC).", "r²SCAN single point with band energies, 6 runs (9 atoms): from 5 s (108 k-points, bands at 10 k-points) to 13 s (108 k-points, bands at 178 k-points) on 4 vCPUs (AMD EPYC), summing to 46 s.", "r²SCAN single point with band energies, 2 runs (9 atoms): 8 s (112 k-points, bands at 345 k-points) and 9 s (210 k-points, bands at 584 k-points) on 16 vCPUs (AMD EPYC).", "r²SCAN single point with Berry-phase polarisation, 14 runs (9 atoms, 7×7×7 k-mesh): 22 to 62 s each on 4 vCPUs (AMD EPYC), summing to 10 min.", "r²SCAN single point with Berry-phase polarisation, 10 runs (9 atoms, 10×10×10 k-mesh): 32 to 80 s each on 16 vCPUs (AMD EPYC), summing to 8.9 min.", "The learned potential PET-OMat, screening of polarisation-switching paths (9 atoms, 3 paths): 16 s on 4 vCPUs (AMD EPYC).", "Together these used 3.4 vCPU-hours."]}}